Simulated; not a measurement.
{"formula": "CoPdGe4", "space_group": "R-3m", "property": "optical response and colour of a metal", "method": {"name": "r²SCAN", "program": "dft", "known_error": "In our tests on 21 metals, its reflectance near 633 nm missed the measured one by 4 percentage points in the median, but by 19 to 28 in copper, TiN and AuAl₂, and in an earlier test by 38 in VN."}, "notes": ["The spectrum is that of independent particles, without local fields or spin–orbit coupling. The free electrons' damping isn't calculated, but taken as 0.1 eV. The transitions between bands are smeared by 0.1 eV, and their lifetimes, which would smooth peaks and dips, are left out.", "A reflectance is a flat surface's at normal incidence, and the colour is that of its mirror reflection in daylight. They and ε are means over polarisations. The film is free-standing and has that mean ε, and the sunlight is AM1.5G. The sphere is far smaller than the wavelength, and a value for a range is a mean over photon energy. The dip is the lowest clear local minimum from 390 to 750 nm, and its place is only rough.", "The lowest plasmon is taken as the first energy at which ε₁ rises through zero with an ε₂ under 2, or under 5 if that zero is sharp. The strongest peak of energy loss can lie far higher. Over 8 eV ε₁ often grazes zero, so the plasmon can be many eV wide, and another zero could have counted. Its energy hasn't been tested against measurement.", "The remaining notes are on the crystal's structure and ground state.", "r²SCAN puts the magnetic metals Cr, Fe and Co too low in energy beside many of their compounds, so one that has been made can seem unstable, most of all where that element is among its competing phases."], "values": {"unscreened_plasma_energy_of_free_electrons_eV": 4.69, "least_unscreened_plasma_energy_over_polarisations_eV": 3.85, "polarisation_of_plasmon_and_onset": "across c", "lowest_plasmon_eV": 18.07, "interband_onset_eV": null, "reflectance_percent": {"450 nm": 51, "550 nm": 49, "633 nm": 55, "650 nm": 57}, "permittivity_at_633_nm": {"ε1": -1.8, "ε2": 19}, "dip_in_reflectance": {"wavelength_nm": 520, "reflectance_percent": 48}, "interband_ε2": {"0.5 eV": 63, "0.75 eV": 35, "1 eV": 31, "1.25 eV": 30, "1.5 eV": 28, "2 eV": 18, "3 eV": 18, "5 eV": 12}, "plasmonic_quality_−ε1/ε2_at_633_nm": 0.1, "colour_CIELAB": {"L*": 76, "a*": 5, "b*": -1, "C*": 5}, "sunlight_absorbed_by_an_opaque_piece_percent": 41, "daylight_through_a_10_nm_film_percent": 26, "width_of_hyperbolic_range_eV": 0.0, "absorption_of_a_small_sphere_in_water_um2_per_um3": {"400 to 700 nm": 13, "700 to 1350 nm": 4.7}, "mean_interband_ε2_from_800_to_2500_nm": 34}, "structure": {"cell": {"a": 3.976, "c": 21.409}, "sites": [["Co", "3a", 0, 0, 0], ["Pd", "3b", 0, 0, 0.5], ["Ge", "6c", 0, 0, 0.1122], ["Ge", "6c", 0, 0, 0.3731]], "relaxed_in": "r²SCAN", "starting_structure": "a guess, made by putting other elements into a known structure and scaling its cell"}, "ground_state": {"method": "r²SCAN", "program": "dft", "energy_above_hull_meV_per_atom": 101, "magnetic_order": "none"}, "notes_on_the_results": {"notes": ["The free electrons' plasma energy is 4.69 eV (5.1 across c and 3.8 along c). The plasmon is given for light polarised across c, where the crystal conducts best. That polarisation's ε₁ first rises through zero at 2.25 eV, but with an ε₂ of 14 that is too damped to count as a plasmon. The lowest zero that is sharp, or has little loss, is the plasmon at 18.07 eV.", "For light polarised across c, the ε₂ of the transitions between bands is already over 1 at 0.3 eV, the lowest energy that is looked at, so no onset is given. A clear window, in which it stays under 1 just above the plasmon, is looked for only where the plasmon lies under 5 eV.", "At 633 nm, by axis, ε is −4.2 + 18i across c and 2.9 + 20i along c. Depending on the polarisation, it reflects 57% across c and 52% along c, a contrast of 5 points.", "The absorption of a small sphere of it in water has no strong, clear peak between 0.5 and 5 eV, but rises to 46 μm² per μm³ by 5 eV. The sphere's plasmon needs ε₁ near −3.5 and a small ε₂.", "From 0.74 eV to 2.25 eV, ε₁ is negative for one polarisation and positive for another, and that is the widest of several such stretches. But to count as hyperbolic it has to be larger in size than ε₂ in both, and no such range is 0.05 eV wide. Within that stretch it comes nearest at 0.88 eV, where ε is −23 + 34i across c and 9.0 + 36i along c."]}, "run_times": {"this_property": ["r²SCAN single point with independent-particle optics (6 atoms, 722 k-points, 361-point k-mesh for the optics, 87 bands, k·p interpolation between the k-points): 53 s on 4 vCPUs (AMD EPYC)."]}}